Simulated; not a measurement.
{"formula": "MgTa2O6", "space_group": "Pbcn", "property": "point defect", "of": {"defect": "Al on Mg's site"}, "method": {"name": "r²SCAN supercell at one k-point, searched from several starting structures in PBEsol, corrected for its size, and set against HSE06's band edges", "program": "VASP 6.6.1, with our DFT code for the band edges and the permittivity, and pydefect 0.10.1 for the correction"}, "notes": ["Charges from +1 to −1 were calculated, in a supercell of 144 atoms whose images lie 11.4 Å apart. There, at one mean-value k-point, away from Γ, VASP relaxed twelve defect structures with PBEsol, and then, with r²SCAN, the best at each charge that the defect held. A relaxation stops, often at its first step in the second functional, once it is predicted to gain under 4 meV more in the first or 8 meV in the second, and that gain is counted. One that runs out of steps may have up to 50 meV left. The size correction (after Kumagai and Oba) uses a static permittivity of 12 to 24 by axis.", "Each charge's spin was chosen at a k-point that splits degenerate levels, and in PBEsol unless another came close there, so a higher one may be the true one. Only the nearest neighbours are listed, so longer bonds may be left out. In such a compound of Ta, HSE06's gap may be too wide as well as too narrow, and the levels' depths err with it. The edges' error also passes into the formation energies of charged states, and of those with a shallow or localised carrier.", "The remaining notes are on the crystal's structure and ground state.", "In a wide-gap oxide of Ti, V, Nb, Ta, Mo or W, the gap in r²SCAN is typically 0 to 15% below the measured edge of absorption, by our tests."], "caution": "Some of these results are doubtful; see the notes after them.", "values": {"host_band_gap_eV": 5.76, "stable_charges": [1, 0], "further_charges_may_be_stable": true, "transition_levels": [{"charges": "+1/0", "above_valence_band_eV": 4.82, "below_conduction_band_eV": 0.94, "kind": "electron localised at the defect"}], "formation_energy_with_fermi_level_at_valence_band_top_eV": {"+1": -4.09, "0": 0.73}, "formation_energy_with_fermi_level_in_mid_gap_eV": -1.21, "growth_for_these_energies": {"favours_the_defect": "most", "chemical_potentials_from_elements_at_0_K_eV": {"Al": -2.02, "Mg": -2.35}, "in_equilibrium_with": ["solid Ta₂O₅ (structure by analogy)", "solid Al₂Ta₆O₁₁ from our own calculations", "solid AlTaO₄ from the Materials Project"]}, "unpaired_electrons": {"+1": 0, "0": 1}, "capture_of_a_carrier": {"charge_before": 0, "captures": "hole", "zero_phonon_line_eV": 4.82, "relaxation_energy_eV": 1.09, "mean_phonon_energy_meV": 72, "huang_rhys_factor": 15.1, "classical_barrier_to_nonradiative_capture_eV": 3.18, "emission_peak_if_radiative_eV": 3.73, "emission_width_at_300_K_eV": 0.7}}, "structure": {"cell": {"a": 14.19, "b": 5.713, "c": 5.038}, "sites": [["Mg", "4c", 0, 0.1606, 0.25], ["Ta", "8d", 0.1598, 0.3215, 0.7424], ["O", "8d", 0.0793, 0.1155, 0.5902], ["O", "8d", 0.0962, 0.3952, 0.0712], ["O", "8d", 0.2442, 0.3745, 0.4176]], "relaxed_in": "r²SCAN", "starting_structure": "a guess, made by putting other elements into another crystal's structure, and relaxing or resizing it with learned potentials"}, "ground_state": {"method": "r²SCAN", "program": "our DFT code", "energy_above_hull_meV_per_atom": 0, "magnetic_order": "none"}, "notes_on_the_results": {"notes": ["Aligned by the mean electrostatic potential, HSE06's valence-band top lies 0.75 eV below r²SCAN's, and its conduction-band bottom 0.36 eV above r²SCAN's, whose gap is 4.66 eV with the supercell's settings. These values leave out spin–orbit coupling, which narrows the ground state's gap by 0.03 eV. Unless it is said below, a deep level stays put while those edges move, so its depth changes by that edge's shift.", "At the level (+1/0) the electron is localised on a single Ta (one with 6 O neighbours). Its energy is taken from the orbital that it fills, in the distorted cell with that orbital empty, since r²SCAN would spread it out, and moves with the conduction-band bottom from r²SCAN to HSE06.", "At a charge of +1, it has 6 O at 1.90 to 1.99 Å, where Mg had 6 O at 2.07 to 2.11 Å. At a charge of −1, with two unpaired electrons and 75% of the atoms' spin on four Ta, it has 6 O at 1.90 to 1.95 Å, where Mg had 6 O at 2.07 to 2.11 Å. At a charge of 0 the defect has the localised electron. 53% of its orbital is on one Ta, with 19% on another Ta nearby. The first Ta's 6 bonds to O, of 1.81 to 2.27 Å, lengthen by between 0.00 and 0.11 Å.", "At a charge of 0 the defect can capture a hole from the valence-band top, which frees 4.82 eV. The atoms then move, by 2.8 amu^½ Å in mass-weighted distance, and give 1.09 eV to phonons, so the emission peaks at 3.73 eV. Of that relaxation, 0.26 eV is the correction for the cell's size, mostly for the ions' polarisation beyond it. The motion and its forces are only those within the cell. By the forces that set off that motion, the phonons' mean energy is 72 meV, and so the Huang–Rhys factor is 15. That makes the band 0.66 eV wide at half its height in the cold, and 0.70 eV at 300 K. The two states' parabolas cross 3.2 eV up, which is the classical barrier to capture without light. Any error in HSE06's gap passes into these energies. Stiff modes rule the phonons' mean energy, so the Huang–Rhys factor is a lower bound. The hole is taken from its band's edge, though by this method it first traps itself in this crystal, by 0.69 eV, which would lower the zero-phonon line by as much. In our tests in GaN, this method's emission peaks were 0.15 to 0.9 eV too low.", "The spin isn't settled, since with no unpaired electrons the charge of −1 lies only about 0.01 eV higher than with two.", "At a charge of −1, but for the move of the conduction-band bottom to HSE06's, electrons are bound hardly more deeply than in the perfect crystal, if at all, and may lie on the host. So that charge isn't counted. By this method an electron also traps itself in the perfect crystal, by 0.62 eV, so no more than the rest of its depth binds it to the defect. Whether a charge more negative than 0 is stable isn't known, since that turns on an energy that this method can't give.", "These numbers aren't settled, and are only for information. With the Fermi level at the valence-band top, the formation energy came out at 6.18 eV at a charge of −1. Counted from the valence-band top, the runs put the level (0/−1) at 5.46 eV.", "O₂ is taken as no richer than at 1000 K and 1 bar, and all else is at 0 K. With the Fermi level less than 4.09 eV above the valence-band top its energy is below zero, so it would form until it had pushed the Fermi level back."], "on_the_method": {"known_error": "Twenty donors' levels were 0.15 eV from measured ones on average, but the seven deeper than 0.1 eV were 0.4 off and the worst 1.4; formation energies were 0.5 eV off for Schottky and Frenkel pairs, nearly all in halides, and a like calculation of neutral oxygen vacancies was 0.8 eV off."}}, "run_times": {"this_property": ["Our DFT code, r²SCAN single point (36 atoms, 24 k-points): 12 s on 4 vCPUs (Intel Xeon).", "Our DFT code, HSE06 single point with band energies (36 atoms, 18 k-points, bands at 2 k-points): 74 s on 16 vCPUs (AMD EPYC).", "Our DFT code, r²SCAN single point with band energies (36 atoms, 50 k-points, bands at 4 k-points): 5 s on 16 vCPUs (AMD EPYC).", "Our DFT code, r²SCAN DFPT Γ-point phonons, permittivity and Born charges with their ground state (36 atoms, 24 k-points, further k-points of its own for the field's response): 77 s on 16 vCPUs (AMD EPYC).", "pydefect, finite-size charge corrections, 20 runs: 1 to 4 s each on 4 vCPUs (AMD EPYC), summing to 45 s.", "Its runs, timed or not, include those on the perfect crystal, and any on an element, but not those behind its hull of competing phases."]}}